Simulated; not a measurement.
{"formula": "AgGa2AsSe2", "space_group": "I-4m2", "property": "point defect", "of": {"defect": "Ni on Ga's site"}, "method": {"name": "DD-RSH-CAM supercell at one k-point, with the atoms held where r²SCAN+rVV10 left them after a search in PBEsol, and corrected for its size", "program": "VASP 6.6.1, with our DFT code for the band gap and the permittivities, and pydefect 0.10.1 for the correction", "known_error": "Only four levels of V to Ni in semiconductors were checked, which were 0.5 eV from measured ones on average and up to 1.2."}, "notes": ["Those differ slightly, which adds to the error of any difference between the runs, and can by itself fail a check.", "VASP then ran DD-RSH-CAM on four of the defect's structures and on the perfect cell, with the atoms held. Those are the states that were stable in r²SCAN or might become so, with any other spin that lay lowest in PBEsol but that neither of the two could hold, and the hybrid hasn't tested any other charge. The valence-band top is the perfect cell's highest level, moved by r²SCAN's step from its k-point to the true top, and the gap of 1.2 eV is DD-RSH-CAM's by our DFT code. DD-RSH-CAM's share of exact exchange falls from 100% at short range to 11% at long range, which is the inverse of the crystal's electronic permittivity, and is half way between at 0.4 Å.", "Where Ni has a partly filled d or f shell, its levels are less sure, since its structures and spins come from semilocal functionals, and a hybrid too can misplace such a shell.", "Only the nearest neighbours are listed, so longer bonds may be left out.", "The remaining notes are on the crystal's structure and ground state.", "r²SCAN+rVV10 puts Cu's and Ag's filled d levels too high, so such a compound's gap is typically 0.6 to 1.1 eV too narrow, and can close."], "caution": "Some of these results are doubtful; see the notes after them.", "structure": {"cell": {"a": 3.963, "c": 18.236}, "sites": [["Ag", "2a", 0, 0, 0], ["Ga", "4e", 0, 0, 0.3273], ["As", "2c", 0, 0.5, 0.25], ["Se", "4f", 0, 0.5, 0.5946]], "relaxed_in": "r²SCAN+rVV10", "starting_structure": "a calculated one, made by putting other elements into a structure from the Materials Project or the Crystallography Open Database and relaxing it with the learned potential PET-OMat"}, "values": {"host_band_gap_eV": 1.18, "stable_charges": [0, -1], "transition_levels": [{"charges": "0/-1", "above_valence_band_eV": null, "below_conduction_band_eV": null}]}, "ground_state": {"method": "r²SCAN+rVV10", "program": "our DFT code", "energy_above_hull_meV_per_atom": 24, "magnetic_order": "none"}, "notes_on_the_results": {"notes": ["Charges from +3 to −3 were calculated, in a supercell of 54 atoms whose images lie 11.9 Å apart. There, at one mean-value k-point, away from Γ, VASP relaxed 34 defect structures with PBEsol, and then, with r²SCAN+rVV10, the best at each charge that the defect held. A relaxation stops, often at its first step in the second functional, once it is predicted to gain under 4 meV more in the first or 8 meV in the second, and that gain is counted. One that runs out of steps may have up to 50 meV left. The size correction (after Kumagai and Oba) uses a static permittivity of 9.8 to 11.4 by axis, from our DFT code's perturbation theory with r²SCAN. That functional gives this crystal a direct gap of only 0.40 eV, so the permittivity is a rough one, from a coarse k-mesh that avoids the points of high symmetry.", "A carrier is widely spread in the hybrid. In so small a cell its exchange with itself and the size correction then make its level too deep, so that isn't settled. In our tests such acceptors came out 0.15 to 0.35 eV deeper than measured.", "As the Fermi level rises through the gap, the defect's charge goes from 0 to −1. (0/−1) isn't settled, and came out 0.08 eV above the valence-band top and 1.11 eV below the conduction-band bottom. No positive state was found to be stable in the gap.", "Counting from the valence-band top, the study from r²SCAN+rVV10's energies, in HSE06's gap of 0.9 eV, has (0/−1) at 0.37 eV. That puts (0/−1) 0.55 eV below HSE06's conduction-band bottom.", "At a charge of −1, with two unpaired electrons and 94% of the atoms' spin on one Ni, it has 2 As at 2.34 Å and 2 Se at 2.34 Å, where Ga had 2 As at 2.43 Å and 2 Se at 2.44 Å. At a charge of 0, with one unpaired electron and 72% of the atoms' spin on one Ni, it has 2 As at 2.32 Å and 2 Se at 2.32 Å, where Ga had 2 As at 2.43 Å and 2 Se at 2.44 Å.", "At a charge of 0, DD-RSH-CAM leaves a force of 1.4 eV/Å, net of any in the perfect cell, on an atom, so that state might gain up to some tenths of an eV by relaxing. At a charge of 0 a carrier has a wide orbital, which in so small a cell gains up to 0.18 eV too much by exchange with itself, so it may be bound that much less."]}, "run_times": {"this_property": ["Our DFT code, r²SCAN DFPT permittivity and Born charges with their ground state (6 atoms, 256 k-points, further k-points of its own for the field's response): 28 s on 16 vCPUs (AMD EPYC).", "Our DFT code, RPA@r²SCAN dielectric matrix at one q-point with its ground state (6 atoms, 9 k-points, 1,286 empty bands, 150 eV screening cutoff): 26 s on 16 vCPUs (AMD EPYC).", "Our DFT code, DD-RSH-CAM single point (6 atoms, 147 k-points): 61 s on 16 vCPUs (AMD EPYC).", "Our DFT code, r²SCAN single point, 2 runs (6 atoms): 11 s (256 k-points) and 16 s (64 k-points) on 4 vCPUs.", "Our DFT code, r²SCAN single point with band energies, 4 runs (6 atoms): from 9 s (243 k-points, bands at 3 k-points) to 15 s (243 k-points, bands at 87 k-points) on 4 vCPUs, summing to 43 s.", "Our DFT code, HSE06 single point, 2 runs (6 atoms, 147 k-points): 32 to 40 s each on 16 vCPUs (AMD EPYC).", "Our DFT code, r²SCAN DFPT permittivity and Born charges with their ground state (6 atoms, 64 k-points): 4.3 min on 4 vCPUs (AMD EPYC).", "Our DFT code, r²SCAN DFPT Γ-point phonons with their ground state (6 atoms, 64 k-points): 12 min on 4 vCPUs (AMD EPYC).", "pydefect, finite-size charge corrections, 43 runs: 2 to 4 s each on 4 vCPUs (AMD EPYC), summing to 1.9 min.", "Its runs, timed or not, include those on the perfect crystal, and the semilocal search for the defect's structures."]}}